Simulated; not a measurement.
{"material": "amorphous Nb₀.₈Mg₀.₂O₁.₆N₀.₄ on GaN", "family": "amorphous insulators on GaN and silicon carbide", "design": {"channel": "GaN", "host": "Nb", "guest": "Mg", "share": 0.2, "nitrogen": 0.2}, "what": "one periodic stack of amorphous Nb₀.₈Mg₀.₂O₁.₆N₀.₄ and GaN(0001), with two interfaces", "formula": "Ga120Mg7Nb28H18N136O62", "method": "Quenched from the melt with the learned potential PET-MAD, and partly relaxed in r²SCAN with the channel's inner planes held. The barriers use this stack's line-up, HSE06 edges for the channel, and dielectric-dependent PBE0 edges for the vibrating glass. The channel is two mirrored halves, whose backs are capped with hydrogen and face each other across a gap.", "check_against_measurements": {"summary": "Barriers for holes were compared with 18 photoemission values from three groups, mostly of simple oxides on GaN. A change of insulator within one group's values was 0.63 eV off, against 1.03 eV for predicting no change, but among the metal oxides alone it was hardly better than predicting no change. Barriers for electrons failed the same check (1.6 eV off, no better than no change), and oxynitrides, the interface's own dipole and the other properties are unchecked.", "properties": {"barrier for holes": {"bar": "missed, with an error in a change of 0.63 eV, where 0.5 was allowed and predicting no change gives 1.03", "least_change_taken_as_resolved": "0.65 eV"}}, "failed": {"barrier for electrons": "an error in a change of 1.63 eV, against a bar of 0.50 and 1.60 for predicting no change"}}, "known_limit": "Against 12 measured cases on GaN and SiC, ten of this method's conduction edges were within about 0.8 eV, as often high as low. MgO's was about 3 eV too low, and that of an oxide of Al and Ti 1.5 eV too high. So a change in the barrier for electrons between insulators was no better than predicting none.", "caveats": ["By our own rule, a cell is partly crystallised if its cations' strongest Bragg peak is over half a perfect crystal's. Glassy ones have 0.15 to 0.4 of it, and some lie between.", "The hybrid's gaps of these glasses can miss those of real films by about 2 eV either way. Silica's is 9.9 eV against a measured 8.9 (Afanas'ev and Stesmans, 2000), and MgO's barriers on GaN are 2.3 eV for holes and 0.1 for electrons, against a measured 1.2 and 2.8 (Supardan and colleagues, 2019)."], "quench_ps": 14.7, "partly_crystallised": false, "strongest_bragg_peak_of_the_cations": 0.209, "barriers_ev": {"electrons": 0.239, "holes": 0.618}, "r2scan_gap_at_one_k_point_ev": 2.348, "largest_force_left_ev_angstrom": 0.099, "structure_from_learned_potential": {"lattice_angstrom": [[9.567, 5.524, 0.0], [-9.567, 5.524, 0.0], [0.0, 0.0, 46.675]], "sites_fractional": [["Ga", 0.9963, 0.5019, 0.6024], ["Ga", 0.1682, 0.8397, 0.5938], ["Ga", 0.0037, 0.011, 0.6001], ["Ga", 0.1699, 0.3427, 0.5988], ["Ga", 0.3378, 0.6757, 0.5996], ["Ga", 0.3382, 0.1789, 0.6012], ["Ga", 0.5017, 0.5131, 0.6027], ["Ga", 0.6707, 0.8423, 0.6013], ["Ga", 0.5038, 0.0105, 0.603], ["Ga", 0.6687, 0.3468, 0.6046], ["Ga", 0.832, 0.6725, 0.6017], ["Ga", 0.8358, 0.1766, 0.6], ["N", 0.1653, 0.6699, 0.5881], ["N", 0.3355, 0.0077, 0.5876], ["N", 0.171, 0.174, 0.587], ["N", 0.3363, 0.5087, 0.5867], ["N", 0.5047, 0.845, 0.5876], ["N", 0.5041, 0.3463, 0.5881], ["N", 0.6679, 0.6757, 0.587], ["N", 0.8362, 0.0087, 0.5868], ["N", 0.6689, 0.1792, 0.5881], ["N", 0.8344, 0.5082, 0.5878], ["N", 0.0009, 0.8404, 0.5874], ["N", 0.002, 0.3419, 0.5864], ["Ga", 0.1659, 0.6646, 0.545], ["Ga", 0.3361, 0.003, 0.545], ["Ga", 0.1676, 0.1674, 0.5452], ["Ga", 0.3347, 0.5007, 0.5452], ["Ga", 0.5017, 0.8357, 0.5458], ["Ga", 0.502, 0.3361, 0.5463], ["Ga", 0.6661, 0.6674, 0.5457], ["Ga", 0.833, 0.0009, 0.5453], ["Ga", 0.667, 0.1692, 0.5463], ["Ga", 0.8327, 0.5002, 0.5462], ["Ga", 0.9978, 0.8336, 0.5448], ["Ga", 0.9997, 0.3342, 0.5451], ["N", 0.0, 0.5, 0.5318], ["N", 0.1667, 0.8333, 0.5318], ["N", 0.0, 0.0, 0.5318], ["N", 0.1667, 0.3333, 0.5318], ["N", 0.3333, 0.6667, 0.5318], ["N", 0.3333, 0.1667, 0.5318], ["N", 0.5, 0.5, 0.5318], ["N", 0.6667, 0.8333, 0.5318], ["N", 0.5, 0.0, 0.5318], ["N", 0.6667, 0.3333, 0.5318], ["N", 0.8333, 0.6667, 0.5318], ["N", 0.8333, 0.1667, 0.5318], ["Ga", 0.0, 0.5, 0.4898], ["Ga", 0.1667, 0.8333, 0.4898], ["Ga", 0.0, 0.0, 0.4898], ["Ga", 0.1667, 0.3333, 0.4898], ["Ga", 0.3333, 0.6667, 0.4898], ["Ga", 0.3333, 0.1667, 0.4898], ["Ga", 0.5, 0.5, 0.4898], ["Ga", 0.6667, 0.8333, 0.4898], ["Ga", 0.5, 0.0, 0.4898], ["Ga", 0.6667, 0.3333, 0.4898], ["Ga", 0.8333, 0.6667, 0.4898], ["Ga", 0.8333, 0.1667, 0.4898], ["N", 0.1667, 0.6667, 0.4761], ["N", 0.3333, 1.0, 0.4761], ["N", 0.1667, 0.1667, 0.4761], ["N", 0.3333, 0.5, 0.4761], ["N", 0.5, 0.8333, 0.4761], ["N", 0.5, 0.3333, 0.4761], ["N", 0.6667, 0.6667, 0.4761], ["N", 0.8333, 1.0, 0.4761], ["N", 0.6667, 0.1667, 0.4761], ["N", 0.8333, 0.5, 0.4761], ["N", 0.0, 0.8333, 0.4761], ["N", 1.0, 0.3333, 0.4761], ["Ga", 0.1667, 0.6667, 0.4342], ["Ga", 0.3333, 1.0, 0.4342], ["Ga", 0.1667, 0.1667, 0.4342], ["Ga", 0.3333, 0.5, 0.4342], ["Ga", 0.5, 0.8333, 0.4342], ["Ga", 0.5, 0.3333, 0.4342], ["Ga", 0.6667, 0.6667, 0.4342], ["Ga", 0.8333, 1.0, 0.4342], ["Ga", 0.6667, 0.1667, 0.4342], ["Ga", 0.8333, 0.5, 0.4342], ["Ga", 0.0, 0.8333, 0.4342], ["Ga", 1.0, 0.3333, 0.4342], ["N", 0.0, 0.5, 0.4205], ["N", 0.1667, 0.8333, 0.4205], ["N", 0.0, 0.0, 0.4205], ["N", 0.1667, 0.3333, 0.4205], ["N", 0.3333, 0.6667, 0.4205], ["N", 0.3333, 0.1667, 0.4205], ["N", 0.5, 0.5, 0.4205], ["N", 0.6667, 0.8333, 0.4205], ["N", 0.5, 0.0, 0.4205], ["N", 0.6667, 0.3333, 0.4205], ["N", 0.8333, 0.6667, 0.4205], ["N", 0.8333, 0.1667, 0.4205], ["Ga", 0.0, 0.5, 0.3785], ["Ga", 0.1667, 0.8333, 0.3785], ["Ga", 0.0, 0.0, 0.3785], ["Ga", 0.1667, 0.3333, 0.3785], ["Ga", 0.3333, 0.6667, 0.3785], ["Ga", 0.3333, 0.1667, 0.3785], ["Ga", 0.5, 0.5, 0.3785], ["Ga", 0.6667, 0.8333, 0.3785], ["Ga", 0.5, 0.0, 0.3785], ["Ga", 0.6667, 0.3333, 0.3785], ["Ga", 0.8333, 0.6667, 0.3785], ["Ga", 0.8333, 0.1667, 0.3785], ["N", 0.1667, 0.6667, 0.3648], ["N", 0.3333, 1.0, 0.3648], ["N", 0.1667, 0.1667, 0.3648], ["N", 0.3333, 0.5, 0.3648], ["N", 0.5, 0.8333, 0.3648], ["N", 0.5, 0.3333, 0.3648], ["N", 0.6667, 0.6667, 0.3648], ["N", 0.8333, 1.0, 0.3648], ["N", 0.6667, 0.1667, 0.3648], ["N", 0.8333, 0.5, 0.3648], ["N", 0.0, 0.8333, 0.3648], ["N", 1.0, 0.3333, 0.3648], ["H", 0.3333, 1.0, 0.343], ["H", 0.1667, 0.1667, 0.343], ["H", 0.3333, 0.5, 0.343], ["H", 0.5, 0.8333, 0.343], ["H", 0.6667, 0.6667, 0.343], ["H", 0.6667, 0.1667, 0.343], ["H", 0.8333, 0.5, 0.343], ["H", 0.0, 0.8333, 0.343], ["H", 1.0, 0.3333, 0.343], ["Ga", 0.001, 0.4994, 0.0008], ["Ga", 0.1673, 0.8297, 0.9992], ["Ga", 0.0014, 0.9967, 0.9997], ["Ga", 0.1642, 0.3303, 0.9985], ["Ga", 0.3329, 0.6642, 0.0017], ["Ga", 0.3338, 0.1638, 0.0003], ["Ga", 0.4951, 0.4944, 0.0008], ["Ga", 0.6653, 0.8313, 0.0008], ["Ga", 0.4992, 0.9968, 0.0007], ["Ga", 0.6693, 0.3316, 0.9979], ["Ga", 0.8341, 0.6629, 0.0011], ["Ga", 0.8286, 0.1593, 0.9995], ["N", 0.1655, 0.6656, 0.0145], ["N", 0.3321, 0.9972, 0.0136], ["N", 0.1672, 0.1644, 0.0135], ["N", 0.3293, 0.4956, 0.0142], ["N", 0.5, 0.8324, 0.0147], ["N", 0.502, 0.3298, 0.0134], ["N", 0.6644, 0.6628, 0.0142], ["N", 0.8353, 0.9967, 0.0137], ["N", 0.6659, 0.1648, 0.0137], ["N", 0.8313, 0.4956, 0.0141], ["N", 0.0013, 0.8305, 0.0134], ["N", 0.9968, 0.3281, 0.0128], ["Ga", 0.1664, 0.6669, 0.0558], ["Ga", 0.333, 0.9995, 0.0555], ["Ga", 0.1669, 0.1666, 0.0553], ["Ga", 0.3326, 0.4992, 0.0557], ["Ga", 0.5002, 0.8336, 0.056], ["Ga", 0.5008, 0.3328, 0.0553], ["Ga", 0.6663, 0.6662, 0.0557], ["Ga", 0.8339, 0.9997, 0.0555], ["Ga", 0.667, 0.1671, 0.0553], ["Ga", 0.8326, 0.4989, 0.0556], ["Ga", 0.0006, 0.8332, 0.0554], ["Ga", 0.9999, 0.3323, 0.055], ["N", 0.0, 0.5, 0.0694], ["N", 0.1667, 0.8333, 0.0694], ["N", 0.0, 0.0, 0.0694], ["N", 0.1667, 0.3333, 0.0694], ["N", 0.3333, 0.6667, 0.0694], ["N", 0.3333, 0.1667, 0.0694], ["N", 0.5, 0.5, 0.0694], ["N", 0.6667, 0.8333, 0.0694], ["N", 0.5, 0.0, 0.0694], ["N", 0.6667, 0.3333, 0.0694], ["N", 0.8333, 0.6667, 0.0694], ["N", 0.8333, 0.1667, 0.0694], ["Ga", 0.0, 0.5, 0.1113], ["Ga", 0.1667, 0.8333, 0.1113], ["Ga", 0.0, 0.0, 0.1113], ["Ga", 0.1667, 0.3333, 0.1113], ["Ga", 0.3333, 0.6667, 0.1113], ["Ga", 0.3333, 0.1667, 0.1113], ["Ga", 0.5, 0.5, 0.1113], ["Ga", 0.6667, 0.8333, 0.1113], ["Ga", 0.5, 0.0, 0.1113], ["Ga", 0.6667, 0.3333, 0.1113], ["Ga", 0.8333, 0.6667, 0.1113], ["Ga", 0.8333, 0.1667, 0.1113], ["N", 0.1667, 0.6667, 0.125], ["N", 0.3333, 1.0, 0.125], ["N", 0.1667, 0.1667, 0.125], ["N", 0.3333, 0.5, 0.125], ["N", 0.5, 0.8333, 0.125], ["N", 0.5, 0.3333, 0.125], ["N", 0.6667, 0.6667, 0.125], ["N", 0.8333, 1.0, 0.125], ["N", 0.6667, 0.1667, 0.125], ["N", 0.8333, 0.5, 0.125], ["N", 0.0, 0.8333, 0.125], ["N", 1.0, 0.3333, 0.125], ["Ga", 0.1667, 0.6667, 0.1669], ["Ga", 0.3333, 1.0, 0.1669], ["Ga", 0.1667, 0.1667, 0.1669], ["Ga", 0.3333, 0.5, 0.1669], ["Ga", 0.5, 0.8333, 0.1669], ["Ga", 0.5, 0.3333, 0.1669], ["Ga", 0.6667, 0.6667, 0.1669], ["Ga", 0.8333, 1.0, 0.1669], ["Ga", 0.6667, 0.1667, 0.1669], ["Ga", 0.8333, 0.5, 0.1669], ["Ga", 0.0, 0.8333, 0.1669], ["Ga", 1.0, 0.3333, 0.1669], ["N", 0.0, 0.5, 0.1806], ["N", 0.1667, 0.8333, 0.1806], ["N", 0.0, 0.0, 0.1806], ["N", 0.1667, 0.3333, 0.1806], ["N", 0.3333, 0.6667, 0.1806], ["N", 0.3333, 0.1667, 0.1806], ["N", 0.5, 0.5, 0.1806], ["N", 0.6667, 0.8333, 0.1806], ["N", 0.5, 0.0, 0.1806], ["N", 0.6667, 0.3333, 0.1806], ["N", 0.8333, 0.6667, 0.1806], ["N", 0.8333, 0.1667, 0.1806], ["Ga", 0.0, 0.5, 0.2226], ["Ga", 0.1667, 0.8333, 0.2226], ["Ga", 0.0, 0.0, 0.2226], ["Ga", 0.1667, 0.3333, 0.2226], ["Ga", 0.3333, 0.6667, 0.2226], ["Ga", 0.3333, 0.1667, 0.2226], ["Ga", 0.5, 0.5, 0.2226], ["Ga", 0.6667, 0.8333, 0.2226], ["Ga", 0.5, 0.0, 0.2226], ["Ga", 0.6667, 0.3333, 0.2226], ["Ga", 0.8333, 0.6667, 0.2226], ["Ga", 0.8333, 0.1667, 0.2226], ["N", 0.1667, 0.6667, 0.2363], ["N", 0.3333, 1.0, 0.2363], ["N", 0.1667, 0.1667, 0.2363], ["N", 0.3333, 0.5, 0.2363], ["N", 0.5, 0.8333, 0.2363], ["N", 0.5, 0.3333, 0.2363], ["N", 0.6667, 0.6667, 0.2363], ["N", 0.8333, 1.0, 0.2363], ["N", 0.6667, 0.1667, 0.2363], ["N", 0.8333, 0.5, 0.2363], ["N", 0.0, 0.8333, 0.2363], ["N", 1.0, 0.3333, 0.2363], ["H", 0.3333, 1.0, 0.2581], ["H", 0.1667, 0.1667, 0.2581], ["H", 0.3333, 0.5, 0.2581], ["H", 0.5, 0.8333, 0.2581], ["H", 0.6667, 0.6667, 0.2581], ["H", 0.6667, 0.1667, 0.2581], ["H", 0.8333, 0.5, 0.2581], ["H", 0.0, 0.8333, 0.2581], ["H", 1.0, 0.3333, 0.2581], ["O", 0.5512, 0.7824, 0.7546], ["Nb", 0.5816, 0.2577, 0.8182], ["N", 0.5168, 0.0492, 0.6423], ["Nb", 0.17, 0.46, 0.7269], ["O", 0.1995, 0.2456, 0.8496], ["Nb", 0.4273, 0.663, 0.671], ["O", 0.6903, 0.2073, 0.685], ["O", 0.5265, 0.8437, 0.6868], ["N", 0.6763, 0.3106, 0.9562], ["O", 0.049, 0.7612, 0.8517], ["O", 0.8284, 0.9573, 0.7814], ["O", 0.0125, 0.3283, 0.7467], ["Nb", 0.6933, 0.7458, 0.7678], ["O", 0.4528, 0.2485, 0.744], ["O", 0.1541, 0.3371, 0.6377], ["O", 0.1892, 0.6545, 0.9097], ["Nb", 0.3045, 0.7788, 0.9334], ["Nb", 0.0166, 0.2146, 0.6627], ["O", 0.8557, 0.516, 0.9053], ["O", 0.6978, 0.8711, 0.6412], ["O", 0.1858, 0.8476, 0.9588], ["O", 0.6174, 0.5638, 0.7498], ["N", 0.6572, 0.8198, 0.9602], ["O", 0.4944, 0.6487, 0.854], ["O", 0.574, 0.1759, 0.8541], ["O", 0.1569, 0.1869, 0.6858], ["O", 0.9939, 0.5131, 0.9621], ["O", 0.0145, 0.0804, 0.735], ["Mg", 0.5567, 0.9181, 0.7249], ["O", 0.4399, 0.9575, 0.7509], ["O", 0.501, 0.5648, 0.6969], ["N", 0.3397, 0.8474, 0.8515], ["O", 0.6676, 0.4494, 0.8113], ["O", 0.8184, 0.0015, 0.9128], ["O", 0.0753, 0.9334, 0.8062], ["Nb", 0.2899, 0.272, 0.8137], ["N", 0.1848, 0.1425, 0.9122], ["O", 0.0068, 0.8362, 0.9091], ["O", 0.8508, 0.1838, 0.6399], ["Nb", 0.4737, 0.4258, 0.7261], ["N", 0.2913, 0.393, 0.7337], ["Mg", 0.4595, 0.6263, 0.8963], ["Nb", 0.6408, 0.5396, 0.6664], ["O", 0.263, 0.5732, 0.6916], ["N", 0.4898, 0.487, 0.9598], ["O", 0.8518, 0.5275, 0.6957], ["O", 0.9358, 0.3069, 0.9173], ["Nb", 0.3063, 0.2195, 0.8803], ["O", 0.6571, 0.6948, 0.8051], ["Nb", 0.8487, 0.8585, 0.6613], ["Nb", 0.4832, 0.8074, 0.8385], ["Nb", 0.4986, 0.1804, 0.6637], ["O", 0.465, 0.3527, 0.8477], ["O", 0.0256, 0.9944, 0.96], ["Nb", 0.3652, 0.0743, 0.7623], ["O", 0.8055, 0.118, 0.9605], ["O", 0.3179, 0.6755, 0.9634], ["O", 0.9658, 0.4832, 0.6415], ["Mg", 0.7074, 0.0511, 0.7823], ["O", 0.7368, 0.6184, 0.8581], ["N", 0.8558, 0.0418, 0.687], ["N", 0.1705, 0.3126, 0.9583], ["O", 0.5938, 0.9508, 0.8631], ["Nb", 0.1312, 0.9609, 0.9325], ["N", 0.996, 0.3285, 0.6924], ["O", 0.6442, 0.6579, 0.9086], ["N", 0.818, 0.697, 0.6412], ["O", 0.3307, 0.9646, 0.9132], ["O", 0.3711, 0.1955, 0.6398], ["Nb", 0.5914, 0.5457, 0.8354], ["O", 0.3515, 0.692, 0.6384], ["Nb", 0.3587, 0.7687, 0.7776], ["O", 0.9992, 0.0179, 0.64], ["O", 0.6043, 0.0959, 0.9107], ["Nb", 0.8381, 0.3896, 0.6714], ["Mg", 0.9863, 0.1722, 0.9331], ["O", 0.4672, 0.2469, 0.906], ["Nb", 0.0184, 0.9944, 0.7743], ["N", 0.3895, 0.1625, 0.8014], ["Mg", 0.904, 0.6782, 0.8825], ["Nb", 0.6743, 0.9696, 0.934], ["Nb", 0.4527, 0.013, 0.8767], ["Nb", 0.8987, 0.1515, 0.7209], ["O", 0.7284, 0.0749, 0.7402], ["O", 0.3359, 0.0719, 0.6936], ["O", 0.5355, 0.3644, 0.6926], ["Nb", 0.1657, 0.0484, 0.7064], ["O", 0.3494, 0.4165, 0.902], ["O", 0.2405, 0.633, 0.7498], ["N", 0.5124, 0.5536, 0.6432], ["O", 0.498, 0.0, 0.9606], ["O", 0.1343, 0.1841, 0.788], ["O", 0.0204, 0.8823, 0.6922], ["Mg", 0.8901, 0.7088, 0.7155], ["Nb", 0.5193, 0.1656, 0.9376], ["O", 0.2661, 0.8588, 0.7938], ["O", 0.4817, 0.8122, 0.9148], ["Nb", 0.1956, 0.8944, 0.834], ["O", 0.7492, 0.7183, 0.6914], ["N", 0.1819, 0.9991, 0.7487], ["Nb", 0.3252, 0.3328, 0.9396], ["N", 0.6707, 0.3769, 0.6463], ["O", 0.3521, 0.1692, 0.9592], ["O", 0.6752, 0.1989, 0.796], ["O", 0.3975, 0.4477, 0.8033], ["O", 0.5438, 0.9013, 0.8027], ["Mg", 0.6764, 0.0266, 0.6627], ["O", 0.8785, 0.7923, 0.7533], ["Nb", 0.8699, 0.4107, 0.9329], ["O", 0.3327, 0.6618, 0.8085], ["O", 0.8193, 0.6571, 0.9617], ["N", 0.2913, 0.0506, 0.8614], ["Nb", 0.661, 0.6553, 0.9466]]}, "structure_after_r2scan": {"lattice_angstrom": [[9.567, 5.524, 0.0], [-9.567, 5.524, 0.0], [0.0, 0.0, 46.675]], "sites_fractional": [["Ga", 0.9957, 0.4987, 0.6024], ["Ga", 0.168, 0.8372, 0.5944], ["Ga", 0.0025, 0.0069, 0.6004], ["Ga", 0.1687, 0.3387, 0.5992], ["Ga", 0.3374, 0.6719, 0.6002], ["Ga", 0.3384, 0.1755, 0.6014], ["Ga", 0.5012, 0.5094, 0.6023], ["Ga", 0.6699, 0.839, 0.6011], ["Ga", 0.503, 0.0069, 0.6032], ["Ga", 0.6684, 0.3433, 0.6046], ["Ga", 0.8304, 0.6692, 0.6018], ["Ga", 0.8356, 0.173, 0.6004], ["N", 0.1653, 0.6673, 0.5883], ["N", 0.3353, 0.0049, 0.5875], ["N", 0.1705, 0.1704, 0.5872], ["N", 0.3349, 0.505, 0.5868], ["N", 0.5035, 0.8413, 0.5877], ["N", 0.5037, 0.3429, 0.588], ["N", 0.6673, 0.6729, 0.5867], ["N", 0.8359, 0.0058, 0.5868], ["N", 0.6687, 0.1759, 0.5883], ["N", 0.8343, 0.5056, 0.5879], ["N", 0.0002, 0.8371, 0.5875], ["N", 0.0014, 0.3388, 0.5865], ["Ga", 0.1659, 0.6643, 0.5452], ["Ga", 0.336, 0.0027, 0.5451], ["Ga", 0.1676, 0.1671, 0.5455], ["Ga", 0.3344, 0.5003, 0.5453], ["Ga", 0.5015, 0.8353, 0.5459], ["Ga", 0.5019, 0.3356, 0.5463], ["Ga", 0.6662, 0.6672, 0.5456], ["Ga", 0.833, 0.0007, 0.5454], ["Ga", 0.6671, 0.1688, 0.5465], ["Ga", 0.8325, 0.4998, 0.5462], ["Ga", 0.9978, 0.8333, 0.545], ["Ga", 0.9997, 0.3337, 0.5453], ["N", 0.0, 0.5, 0.5318], ["N", 0.1667, 0.8333, 0.5318], ["N", 0.0, 0.0, 0.5318], ["N", 0.1667, 0.3333, 0.5318], ["N", 0.3333, 0.6667, 0.5318], ["N", 0.3333, 0.1667, 0.5318], ["N", 0.5, 0.5, 0.5318], ["N", 0.6667, 0.8333, 0.5318], ["N", 0.5, 0.0, 0.5318], ["N", 0.6667, 0.3333, 0.5318], ["N", 0.8333, 0.6667, 0.5318], ["N", 0.8333, 0.1667, 0.5318], ["Ga", 0.0, 0.5, 0.4898], ["Ga", 0.1667, 0.8333, 0.4898], ["Ga", 0.0, 0.0, 0.4898], ["Ga", 0.1667, 0.3333, 0.4898], ["Ga", 0.3333, 0.6667, 0.4898], ["Ga", 0.3333, 0.1667, 0.4898], ["Ga", 0.5, 0.5, 0.4898], ["Ga", 0.6667, 0.8333, 0.4898], ["Ga", 0.5, 0.0, 0.4898], ["Ga", 0.6667, 0.3333, 0.4898], ["Ga", 0.8333, 0.6667, 0.4898], ["Ga", 0.8333, 0.1667, 0.4898], ["N", 0.1667, 0.6667, 0.4761], ["N", 0.3333, 1.0, 0.4761], ["N", 0.1667, 0.1667, 0.4761], ["N", 0.3333, 0.5, 0.4761], ["N", 0.5, 0.8333, 0.4761], ["N", 0.5, 0.3333, 0.4761], ["N", 0.6667, 0.6667, 0.4761], ["N", 0.8333, 1.0, 0.4761], ["N", 0.6667, 0.1667, 0.4761], ["N", 0.8333, 0.5, 0.4761], ["N", 0.0, 0.8333, 0.4761], ["N", 1.0, 0.3333, 0.4761], ["Ga", 0.1667, 0.6667, 0.4342], ["Ga", 0.3333, 1.0, 0.4342], ["Ga", 0.1667, 0.1667, 0.4342], ["Ga", 0.3333, 0.5, 0.4342], ["Ga", 0.5, 0.8333, 0.4342], ["Ga", 0.5, 0.3333, 0.4342], ["Ga", 0.6667, 0.6667, 0.4342], ["Ga", 0.8333, 1.0, 0.4342], ["Ga", 0.6667, 0.1667, 0.4342], ["Ga", 0.8333, 0.5, 0.4342], ["Ga", 0.0, 0.8333, 0.4342], ["Ga", 1.0, 0.3333, 0.4342], ["N", 0.0, 0.5, 0.4205], ["N", 0.1667, 0.8333, 0.4205], ["N", 0.0, 0.0, 0.4205], ["N", 0.1667, 0.3333, 0.4205], ["N", 0.3333, 0.6667, 0.4205], ["N", 0.3333, 0.1667, 0.4205], ["N", 0.5, 0.5, 0.4205], ["N", 0.6667, 0.8333, 0.4205], ["N", 0.5, 0.0, 0.4205], ["N", 0.6667, 0.3333, 0.4205], ["N", 0.8333, 0.6667, 0.4205], ["N", 0.8333, 0.1667, 0.4205], ["Ga", 0.0, 0.5, 0.3785], ["Ga", 0.1667, 0.8333, 0.3785], ["Ga", 0.0, 0.0, 0.3785], ["Ga", 0.1667, 0.3333, 0.3785], ["Ga", 0.3333, 0.6667, 0.3785], ["Ga", 0.3333, 0.1667, 0.3785], ["Ga", 0.5, 0.5, 0.3785], ["Ga", 0.6667, 0.8333, 0.3785], ["Ga", 0.5, 0.0, 0.3785], ["Ga", 0.6667, 0.3333, 0.3785], ["Ga", 0.8333, 0.6667, 0.3785], ["Ga", 0.8333, 0.1667, 0.3785], ["N", 0.1667, 0.6667, 0.3648], ["N", 0.3333, 1.0, 0.3648], ["N", 0.1667, 0.1667, 0.3648], ["N", 0.3333, 0.5, 0.3648], ["N", 0.5, 0.8333, 0.3648], ["N", 0.5, 0.3333, 0.3648], ["N", 0.6667, 0.6667, 0.3648], ["N", 0.8333, 1.0, 0.3648], ["N", 0.6667, 0.1667, 0.3648], ["N", 0.8333, 0.5, 0.3648], ["N", 0.0, 0.8333, 0.3648], ["N", 1.0, 0.3333, 0.3648], ["H", 0.3333, 1.0, 0.343], ["H", 0.1667, 0.1667, 0.343], ["H", 0.3333, 0.5, 0.343], ["H", 0.5, 0.8333, 0.343], ["H", 0.6667, 0.6667, 0.343], ["H", 0.6667, 0.1667, 0.343], ["H", 0.8333, 0.5, 0.343], ["H", 0.0, 0.8333, 0.343], ["H", 1.0, 0.3333, 0.343], ["Ga", 0.9998, 0.4973, 0.0007], ["Ga", 0.1658, 0.8276, 0.9992], ["Ga", 0.0012, 0.9949, 0.9997], ["Ga", 0.1635, 0.3287, 0.9987], ["Ga", 0.3318, 0.6629, 0.0018], ["Ga", 0.3332, 0.1619, 0.0006], ["Ga", 0.4938, 0.4922, 0.0008], ["Ga", 0.6647, 0.829, 0.0007], ["Ga", 0.4985, 0.995, 0.0007], ["Ga", 0.6684, 0.3289, 0.9978], ["Ga", 0.833, 0.6603, 0.0009], ["Ga", 0.8274, 0.1564, 0.9996], ["N", 0.1643, 0.6639, 0.0145], ["N", 0.3312, 0.9951, 0.0136], ["N", 0.167, 0.1628, 0.0136], ["N", 0.3287, 0.4943, 0.0142], ["N", 0.4995, 0.8308, 0.0146], ["N", 0.5014, 0.3279, 0.0133], ["N", 0.6637, 0.6604, 0.014], ["N", 0.8348, 0.9944, 0.0137], ["N", 0.6652, 0.1626, 0.0136], ["N", 0.8303, 0.4932, 0.014], ["N", 0.0001, 0.8282, 0.0134], ["N", 0.9958, 0.3261, 0.0127], ["Ga", 0.1661, 0.6668, 0.0558], ["Ga", 0.3329, 0.9993, 0.0555], ["Ga", 0.1668, 0.1665, 0.0553], ["Ga", 0.3324, 0.4989, 0.0557], ["Ga", 0.5002, 0.8334, 0.056], ["Ga", 0.501, 0.3327, 0.0553], ["Ga", 0.6662, 0.6659, 0.0556], ["Ga", 0.8338, 0.9995, 0.0555], ["Ga", 0.6667, 0.1668, 0.0553], ["Ga", 0.8323, 0.4986, 0.0555], ["Ga", 0.0003, 0.8329, 0.0553], ["Ga", 0.9996, 0.3321, 0.055], ["N", 0.0, 0.5, 0.0694], ["N", 0.1667, 0.8333, 0.0694], ["N", 0.0, 0.0, 0.0694], ["N", 0.1667, 0.3333, 0.0694], ["N", 0.3333, 0.6667, 0.0694], ["N", 0.3333, 0.1667, 0.0694], ["N", 0.5, 0.5, 0.0694], ["N", 0.6667, 0.8333, 0.0694], ["N", 0.5, 0.0, 0.0694], ["N", 0.6667, 0.3333, 0.0694], ["N", 0.8333, 0.6667, 0.0694], ["N", 0.8333, 0.1667, 0.0694], ["Ga", 0.0, 0.5, 0.1113], ["Ga", 0.1667, 0.8333, 0.1113], ["Ga", 0.0, 0.0, 0.1113], ["Ga", 0.1667, 0.3333, 0.1113], ["Ga", 0.3333, 0.6667, 0.1113], ["Ga", 0.3333, 0.1667, 0.1113], ["Ga", 0.5, 0.5, 0.1113], ["Ga", 0.6667, 0.8333, 0.1113], ["Ga", 0.5, 0.0, 0.1113], ["Ga", 0.6667, 0.3333, 0.1113], ["Ga", 0.8333, 0.6667, 0.1113], ["Ga", 0.8333, 0.1667, 0.1113], ["N", 0.1667, 0.6667, 0.125], ["N", 0.3333, 1.0, 0.125], ["N", 0.1667, 0.1667, 0.125], ["N", 0.3333, 0.5, 0.125], ["N", 0.5, 0.8333, 0.125], ["N", 0.5, 0.3333, 0.125], ["N", 0.6667, 0.6667, 0.125], ["N", 0.8333, 1.0, 0.125], ["N", 0.6667, 0.1667, 0.125], ["N", 0.8333, 0.5, 0.125], ["N", 0.0, 0.8333, 0.125], ["N", 1.0, 0.3333, 0.125], ["Ga", 0.1667, 0.6667, 0.1669], ["Ga", 0.3333, 1.0, 0.1669], ["Ga", 0.1667, 0.1667, 0.1669], ["Ga", 0.3333, 0.5, 0.1669], ["Ga", 0.5, 0.8333, 0.1669], ["Ga", 0.5, 0.3333, 0.1669], ["Ga", 0.6667, 0.6667, 0.1669], ["Ga", 0.8333, 1.0, 0.1669], ["Ga", 0.6667, 0.1667, 0.1669], ["Ga", 0.8333, 0.5, 0.1669], ["Ga", 0.0, 0.8333, 0.1669], ["Ga", 1.0, 0.3333, 0.1669], ["N", 0.0, 0.5, 0.1806], ["N", 0.1667, 0.8333, 0.1806], ["N", 0.0, 0.0, 0.1806], ["N", 0.1667, 0.3333, 0.1806], ["N", 0.3333, 0.6667, 0.1806], ["N", 0.3333, 0.1667, 0.1806], ["N", 0.5, 0.5, 0.1806], ["N", 0.6667, 0.8333, 0.1806], ["N", 0.5, 0.0, 0.1806], ["N", 0.6667, 0.3333, 0.1806], ["N", 0.8333, 0.6667, 0.1806], ["N", 0.8333, 0.1667, 0.1806], ["Ga", 0.0, 0.5, 0.2226], ["Ga", 0.1667, 0.8333, 0.2226], ["Ga", 0.0, 0.0, 0.2226], ["Ga", 0.1667, 0.3333, 0.2226], ["Ga", 0.3333, 0.6667, 0.2226], ["Ga", 0.3333, 0.1667, 0.2226], ["Ga", 0.5, 0.5, 0.2226], ["Ga", 0.6667, 0.8333, 0.2226], ["Ga", 0.5, 0.0, 0.2226], ["Ga", 0.6667, 0.3333, 0.2226], ["Ga", 0.8333, 0.6667, 0.2226], ["Ga", 0.8333, 0.1667, 0.2226], ["N", 0.1667, 0.6667, 0.2363], ["N", 0.3333, 1.0, 0.2363], ["N", 0.1667, 0.1667, 0.2363], ["N", 0.3333, 0.5, 0.2363], ["N", 0.5, 0.8333, 0.2363], ["N", 0.5, 0.3333, 0.2363], ["N", 0.6667, 0.6667, 0.2363], ["N", 0.8333, 1.0, 0.2363], ["N", 0.6667, 0.1667, 0.2363], ["N", 0.8333, 0.5, 0.2363], ["N", 0.0, 0.8333, 0.2363], ["N", 1.0, 0.3333, 0.2363], ["H", 0.3333, 1.0, 0.2581], ["H", 0.1667, 0.1667, 0.2581], ["H", 0.3333, 0.5, 0.2581], ["H", 0.5, 0.8333, 0.2581], ["H", 0.6667, 0.6667, 0.2581], ["H", 0.6667, 0.1667, 0.2581], ["H", 0.8333, 0.5, 0.2581], ["H", 0.0, 0.8333, 0.2581], ["H", 1.0, 0.3333, 0.2581], ["O", 0.5454, 0.7728, 0.7545], ["Nb", 0.5725, 0.2505, 0.8172], ["N", 0.5144, 0.0386, 0.6427], ["Nb", 0.1661, 0.4514, 0.7279], ["O", 0.1899, 0.2382, 0.8494], ["Nb", 0.4232, 0.6503, 0.6718], ["O", 0.6863, 0.1981, 0.6848], ["O", 0.5246, 0.8315, 0.687], ["N", 0.6704, 0.3053, 0.9558], ["O", 0.044, 0.7541, 0.852], ["O", 0.821, 0.9443, 0.7806], ["O", 0.0081, 0.3158, 0.7472], ["Nb", 0.6865, 0.7342, 0.7672], ["O", 0.4355, 0.2296, 0.744], ["O", 0.1496, 0.3256, 0.6379], ["O", 0.1841, 0.6457, 0.9098], ["Nb", 0.2987, 0.7713, 0.9333], ["Nb", 0.0142, 0.2036, 0.6633], ["O", 0.8512, 0.5115, 0.9049], ["O", 0.6947, 0.8623, 0.6409], ["O", 0.1798, 0.8413, 0.9589], ["O", 0.6089, 0.5504, 0.7495], ["N", 0.6513, 0.8122, 0.9602], ["O", 0.4895, 0.6437, 0.854], ["O", 0.567, 0.1707, 0.8536], ["O", 0.1511, 0.1723, 0.6859], ["O", 0.989, 0.5062, 0.9621], ["O", 0.0112, 0.068, 0.7346], ["Mg", 0.5543, 0.91, 0.7248], ["O", 0.4338, 0.9458, 0.75], ["O", 0.4944, 0.5479, 0.6962], ["N", 0.3368, 0.8465, 0.8515], ["O", 0.6576, 0.442, 0.8102], ["O", 0.8116, 0.9952, 0.9126], ["O", 0.0693, 0.9184, 0.8051], ["Nb", 0.2777, 0.2602, 0.8131], ["N", 0.1805, 0.1381, 0.9126], ["O", 0.9992, 0.831, 0.9092], ["O", 0.8482, 0.1748, 0.6401], ["Nb", 0.4672, 0.4078, 0.7265], ["N", 0.2874, 0.3839, 0.7331], ["Mg", 0.4556, 0.6209, 0.8963], ["Nb", 0.6353, 0.5282, 0.6664], ["O", 0.2599, 0.5635, 0.6926], ["N", 0.4845, 0.4811, 0.9596], ["O", 0.8502, 0.5175, 0.6955], ["O", 0.9248, 0.2983, 0.9176], ["Nb", 0.2966, 0.2156, 0.8799], ["O", 0.6488, 0.6833, 0.8045], ["Nb", 0.8433, 0.8483, 0.6617], ["Nb", 0.4805, 0.805, 0.839], ["Nb", 0.4944, 0.1675, 0.6644], ["O", 0.457, 0.3445, 0.8472], ["O", 0.0224, 0.9899, 0.9601], ["Nb", 0.3532, 0.0543, 0.7633], ["O", 0.8, 0.1099, 0.9607], ["O", 0.3129, 0.6698, 0.9635], ["O", 0.9629, 0.4741, 0.6413], ["Mg", 0.7063, 0.0444, 0.7825], ["O", 0.728, 0.6081, 0.8579], ["N", 0.8511, 0.0306, 0.6873], ["N", 0.1659, 0.3079, 0.9583], ["O", 0.5891, 0.947, 0.8637], ["Nb", 0.1265, 0.9541, 0.9324], ["N", 0.9916, 0.3162, 0.6926], ["O", 0.6397, 0.6523, 0.9086], ["N", 0.8134, 0.6867, 0.6415], ["O", 0.3208, 0.9556, 0.9135], ["O", 0.3711, 0.1867, 0.64], ["Nb", 0.5827, 0.5369, 0.8353], ["O", 0.3494, 0.6802, 0.6388], ["Nb", 0.3583, 0.7626, 0.7779], ["O", 0.9949, 0.0054, 0.6401], ["O", 0.5964, 0.0862, 0.9105], ["Nb", 0.8361, 0.3804, 0.6713], ["Mg", 0.9793, 0.1653, 0.9333], ["O", 0.4616, 0.2281, 0.9038], ["Nb", 0.0119, 0.9806, 0.7738], ["N", 0.3811, 0.1557, 0.8012], ["Mg", 0.8978, 0.6731, 0.8822], ["Nb", 0.6685, 0.964, 0.934], ["Nb", 0.4487, 0.0145, 0.8768], ["Nb", 0.8958, 0.1422, 0.7214], ["O", 0.7248, 0.0668, 0.7403], ["O", 0.3297, 0.0557, 0.6933], ["O", 0.5355, 0.3525, 0.693], ["Nb", 0.1599, 0.0327, 0.7063], ["O", 0.3478, 0.4096, 0.9017], ["O", 0.2378, 0.6221, 0.7512], ["N", 0.5096, 0.5424, 0.6427], ["O", 0.4947, 0.9961, 0.9606], ["O", 0.1195, 0.1695, 0.7881], ["O", 0.0159, 0.868, 0.6916], ["Mg", 0.8845, 0.6964, 0.7152], ["Nb", 0.5123, 0.1591, 0.9374], ["O", 0.2733, 0.8655, 0.7931], ["O", 0.4765, 0.8051, 0.915], ["Nb", 0.191, 0.888, 0.8345], ["O", 0.7429, 0.7076, 0.6916], ["N", 0.1718, 0.9791, 0.7483], ["Nb", 0.3194, 0.3275, 0.9398], ["N", 0.6687, 0.3672, 0.6461], ["O", 0.3497, 0.1664, 0.9592], ["O", 0.6608, 0.1863, 0.7949], ["O", 0.3829, 0.4363, 0.8029], ["O", 0.5442, 0.8931, 0.8028], ["Mg", 0.6741, 0.0172, 0.6629], ["O", 0.8707, 0.7788, 0.7528], ["Nb", 0.8649, 0.4075, 0.9329], ["O", 0.3239, 0.661, 0.8098], ["O", 0.8139, 0.6482, 0.9616], ["N", 0.2807, 0.0455, 0.8609], ["Nb", 0.6571, 0.6494, 0.9466]]}, "definitions": "The barrier for holes is the channel's valence edge less the insulator's, and that for electrons is the insulator's conduction edge less the channel's. By our own rule, the glass's valence edge passes over one filled level for every 20 anions, which in oxides usually puts it 0.2 to 0.7 eV under the highest, and with nitrogen can put it further. Its conduction edge passes over up to as many empty levels that are spread over fewer than ten atoms.", "run_times": ["r²SCAN and HSE06 on the channel's crystal (4 atoms): 11 s on 16 vCPUs (Intel Xeon).", "melt, quench and vibrations of the glass with PET-MAD, 6 runs (105 atoms): 1,789 to 2,000 s each on 4 vCPUs (AMD EPYC).", "r²SCAN relaxation of the glass in the DFT code, 6 runs (105 atoms): 423 to 779 s each on 16 vCPUs (AMD EPYC, Intel Xeon).", "levels of the glass in the DFT code, once with HSE06 and twice with dielectric-dependent PBE0, 6 runs (105 atoms): 432 to 532 s each on 16 vCPUs (AMD EPYC, Intel Xeon).", "melt and quench of the insulator on the channel with PET-MAD, 10 runs (281 atoms): 1,163 to 2,845 s each on 16 vCPUs (AMD EPYC).", "r²SCAN relaxation of the stack in the DFT code, 10 runs (371 atoms): 392 to 809 s each on 16 vCPUs (AMD EPYC, Intel Xeon)."]}